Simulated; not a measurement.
{"formula": "Y4Ga3Si", "space_group": "Pmm2", "property": "relaxed structure and formation energy", "method": {"name": "r²SCAN", "program": "dft", "known_error": "On alloys and other crystals with few anions or none in our tests, it missed measured formation enthalpies by 0.05 eV per atom and volumes by 1.5% on average. Its competing phases and elements may have used any of our builds. Put on one zero, their energies agreed within 0.13 meV per atom in nine of ten, but about one magnetic run in fifty ended in another state."}, "notes": ["A learned potential took the relaxation's first steps, and DFT finished it. No distortion of lower symmetry was looked for, except any that an order of spins or orbitals brings, so the crystal may be unstable against one.", "The hull is built from a list of measured and predicted phases of these elements, in the same method. Most of those were relaxed by a learned potential and then loosely by DFT, which in a few left the potential's cell as it was.", "In our tests the cohesive energies of 22 transition metals missed by 0.4 eV per atom on average, and a compound carries its elements' errors in proportion.", "The states at the Fermi level are averaged over about 0.1 eV.", "A label such as Y1 counts that element's sites, in the structure's order.", "The formation energy is relative to hcp Y (ferromagnetic in r²SCAN, unlike the real metal; the moments lower that metal by about 40 meV per Y atom), α-Ga and diamond Si.", "Our list of phases has no other structure of this formula, so none was compared."], "caution": "Some of these results are doubtful; see the notes after them.", "structure": {"cell": {"a": 4.006, "b": 4.317, "c": 10.792}, "sites": [["Y", "1a", 0, 0, 0], ["Y", "1b", 0, 0.5, 0.5004], ["Y", "1c", 0.5, 0, 0.2781], ["Y", "1d", 0.5, 0.5, 0.782], ["Ga", "1a", 0, 0, 0.7156], ["Ga", "1b", 0, 0.5, 0.2125], ["Ga", "1c", 0.5, 0, 0.5656], ["Si", "1d", 0.5, 0.5, 0.0667]], "relaxed_in": "r²SCAN", "before_relaxation": {"source": "a calculated one from the Alexandria database", "space_group": "Pmm2", "cell": {"a": 3.998, "b": 4.35, "c": 10.821}, "sites": [["Y", "1a", 0, 0, 0], ["Y", "1b", 0, 0.5, 0.4987], ["Y", "1c", 0.5, 0, 0.2756], ["Y", "1d", 0.5, 0.5, 0.7825], ["Ga", "1a", 0, 0, 0.7176], ["Ga", "1b", 0, 0.5, 0.213], ["Ga", "1c", 0.5, 0, 0.5616], ["Si", "1d", 0.5, 0.5, 0.0636]]}}, "values": {"formation_energy_eV_per_atom": -0.809, "energy_above_hull_meV_per_atom": 2, "cohesive_energy_eV_per_atom": 4.52, "band_gap_eV": 0.0, "states_at_fermi_level_per_eV_per_atom": 0.49, "unenhanced_sommerfeld_coefficient_mJ_per_K2_per_mol_of_atoms": 1.16, "density_g_per_cm3": 5.27, "volume_Å3_per_atom": 23.33, "magnetic_order": "ferromagnetic", "kind_of_order_is_decided_in_this_method": false, "net_moment_μB_per_formula_unit": 1.24, "dimensions_of_bonding": 3, "is_polar": true, "nearest_neighbours_Å": {"Ga–Si": 2.55, "Ga–Ga": 2.58, "Y–Ga": 3.03, "Y–Si": 3.03}, "neighbours": {"Y1": "4 Si at 3.03 Å, 3 Ga (1 at 3.07 and 2 at 3.15 Å) and 6 Y (2 at 3.61 and 4 at 3.77 Å)", "Y2": "7 Ga (4 at 3.03, 1 at 3.11 and 2 at 3.17 Å) and 6 Y (2 at 3.64 and 4 at 3.80 Å)", "Y3": "5 Ga (4 at 3.03 and 1 at 3.10 Å), 2 Si at 3.14 Å and 6 Y (2 at 3.61 and 4 at 3.80 Å)", "Y4": "6 Ga (4 at 3.03 and 2 at 3.18 Å), 1 Si at 3.07 Å and 6 Y (2 at 3.64 and 4 at 3.77 Å)", "Ga1 and Ga3": "2 Ga at 2.58 Å (102° apart) and 7 Y at 3.03 to 3.18 Å", "Ga2": "2 Si at 2.55 Å (104° apart) and 7 Y (4 at 3.03, 1 at 3.11 and 2 at 3.15 Å)", "Si": "2 Ga at 2.55 Å (104° apart) and 7 Y (4 at 3.03, 1 at 3.07 and 2 at 3.14 Å)"}, "lowest_mixture_of_other_formulas": [{"formula": "YGa", "space_group": "Cmcm", "share_of_atoms": 0.5, "formation_energy_eV_per_atom": -0.764, "structure_is_from": "the Materials Project"}, {"formula": "Y2GaSi", "space_group": "P2_1/m", "share_of_atoms": 0.5, "formation_energy_eV_per_atom": -0.858, "structure_is_from": "OQMD"}], "energy_above_that_mixture_meV_per_atom": 2}, "notes_on_the_results": {"notes": ["The relaxed crystal is itself among the listed phases, one from Alexandria.", "The magnetic order is undecided, since the lowest states are too close to rank with confidence. DFT often gives a metal weak moments that the real one lacks, so this one's may not be real."]}, "run_times": {"relaxation_and_ground_state": ["The learned potential PET-MAD, first guess at the structure, which DFT may not use (8 atoms): 13 s on 4 vCPUs (AMD EPYC).", "r²SCAN single point, 10 runs (8 atoms): from 12 s (160 k-points, light settings) to 59 s (160 k-points, spin-polarised, light settings) on 4 vCPUs (AMD EPYC), summing to 4.2 min.", "r²SCAN single point (8 atoms, 486 k-points, spin-polarised): 28 s on 16 vCPUs (AMD EPYC).", "r²SCAN relaxation, 3 runs (8 atoms): from 9 s (210 k-points, 4 steps) to 31 s (486 k-points, spin-polarised, 4 steps) on 16 vCPUs (AMD EPYC), summing to 59 s.", "r²SCAN single point with band energies (8 atoms, 486 k-points, bands at 216 k-points, spin-polarised): 31 s on 16 vCPUs (AMD EPYC).", "Together these used 49 vCPU-minutes."]}}